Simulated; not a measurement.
{"formula": "Sr2CaMgSe4", "space_group": "P2/m", "property": "Seebeck coefficient against doping and temperature", "of": {"carriers": "holes"}, "method": {"name": "Boltzmann equation at a constant relaxation time, on HSE06's bands with spin–orbit coupling, as our own script fitted them to its levels and r²SCAN's", "program": "The DFT code and BoltzTraP2 26.3.1", "known_error": "In our only tests with gaps over 1 eV in r²SCAN, on three oxides and TiCoSb, whose gaps reach 2.2 eV, it fell short of all 14 measured coefficients, typically by a third."}, "notes": ["BoltzTraP2 interpolated the bands from 284 k-points that symmetry leaves distinct, and misses further points near the edges by about 1 meV.", "Each mass is that of one parabolic band with as many holes and the same conductivity or Seebeck coefficient.", "The values without an axis are for grains of all orientations side by side. In so low a symmetry the axes are the conductivity's principal ones, which are found anew at each doping and temperature.", "While one sign of carrier conducts, the coefficient depends on how the relaxation time changes with energy, and not on its length. The second set of values has scattering in proportion to the density of states, which in doped crystals missed measurements by more, nearly always falling short, and sometimes had the wrong sign.", "The highest power factor is sought among the dopings of 10¹⁷ to 10²¹ per cm³ that give the coefficient the carriers' own sign, and leave the Fermi level within 0.5 eV of the gap.", "Doping only moves the Fermi level in the static crystal's bands, which is crude at 10²¹ per cm³. Phonon drag and polarons are left out, and whether the crystal can be so doped or so heated isn't calculated.", "The remaining notes are on the crystal's structure and ground state.", "The gap in r²SCAN+rVV10 is typically 20 to 30% too narrow, by our tests."], "values": {"net_doping_per_cm3": [1e+18, 1e+19, 1e+20, 1e+21], "seebeck_coefficient_microvolt_per_K": {"300 K": [457, 270, 121, 35], "600 K": [576, 380, 198, 70], "900 K": [640, 443, 252, 100]}, "seebeck_coefficient_with_scattering_by_density_of_states_microvolt_per_K": {"300 K": [359, 177, 68, 8], "600 K": [486, 292, 127, 19], "900 K": [555, 359, 175, 35]}, "seebeck_coefficient_by_axis_microvolt_per_K": {"best conducting": {"300 K": [434, 248, 113, 36], "600 K": [563, 368, 192, 71], "900 K": [634, 437, 249, 101]}, "second": {"300 K": [474, 285, 125, 35], "600 K": [584, 387, 201, 67], "900 K": [643, 445, 253, 105]}, "third": {"300 K": [477, 287, 126, 35], "600 K": [585, 388, 201, 71], "900 K": [645, 448, 256, 94]}}, "conductivity_over_relaxation_time_1e18_per_ohm_m_s": {"300 K": [0.041, 0.4, 3.6, 27], "600 K": [0.036, 0.35, 3.4, 26], "900 K": [0.032, 0.32, 3.1, 24]}, "conductivity_over_relaxation_time_by_axis_1e18_per_ohm_m_s": {"best conducting": {"300 K": [0.055, 0.51, 3.9, 28], "600 K": [0.041, 0.4, 3.6, 27], "900 K": [0.034, 0.34, 3.3, 25]}, "second": {"300 K": [0.035, 0.35, 3.5, 27], "600 K": [0.034, 0.33, 3.3, 25], "900 K": [0.031, 0.3, 3.0, 24]}, "third": {"300 K": [0.034, 0.34, 3.4, 26], "600 K": [0.033, 0.33, 3.2, 25], "900 K": [0.03, 0.3, 2.9, 23]}}, "fermi_level_below_the_valence_band_top_eV": {"300 K": [-0.07, 0.0, 0.09, 0.32], "600 K": [-0.2, -0.08, 0.06, 0.31], "900 K": [-0.37, -0.19, 0.0, 0.29]}, "conductivity_mass_in_electron_masses": {"300 K": [0.68, 0.7, 0.78, 1.1], "600 K": [0.79, 0.8, 0.84, 1.1], "900 K": [0.89, 0.89, 0.92, 1.2]}, "seebeck_mass_in_electron_masses": {"300 K": [0.75, 0.8, 0.98, 1.2], "600 K": [0.95, 0.96, 1.0, 1.2], "900 K": [1.0, 1.0, 1.1, 1.2]}, "highest_power_factor_over_relaxation_time_1e10_W_per_m_K2_s": {"300 K": 5.3, "600 K": 15, "900 K": 26}, "doping_at_that_power_factor_per_cm3": {"300 K": 1e+20, "600 K": 3e+20, "900 K": 5e+20}, "seebeck_coefficient_at_that_power_factor_microvolt_per_K": {"300 K": 115, "600 K": 134, "900 K": 140}, "gap_of_these_bands_eV": 2.91}, "structure": {"cell": {"a": 7.32, "b": 4.219, "c": 7.316, "beta": 109.53}, "sites": [["Sr", "1a", 0, 0, 0], ["Sr", "1f", 0, 0.5, 0.5], ["Ca", "1e", 0.5, 0.5, 0], ["Mg", "1g", 0.5, 0, 0.5], ["Se", "2m", 0.2692, 0, 0.7489], ["Se", "2n", 0.2759, 0.5, 0.2671]], "relaxed_in": "r²SCAN+rVV10", "starting_structure": "a calculated one from the Alexandria database"}, "ground_state": {"method": "r²SCAN+rVV10", "program": "dft", "energy_above_hull_meV_per_atom": 49, "magnetic_order": "none"}, "notes_on_the_results": {"notes": ["The bands are r²SCAN's, corrected by a fit to HSE06's own levels at 50 k-points. Near the edges the fit misses a point that is left out of it by about 2 meV, on average.", "The bands have a gap of 2.91 eV, against a gap of 2.50 eV in r²SCAN with spin–orbit coupling.", "Within 0.3 eV of their top, the valence bands have maxima at Γ (one valley) and at Γ (one valley, 0.06 eV lower)."]}, "run_times": {"this_property": ["r²SCAN single point, 2 runs (8 atoms): 10 s (48 k-points) and 21 s (200 k-points) on 4 vCPUs (AMD EPYC).", "r²SCAN single point with band energies, 2 runs (8 atoms, 48 k-points): 12 s (bands at 10 k-points) and 26 s (bands at 114 k-points) on 4 vCPUs (AMD EPYC).", "r²SCAN+SOC single point with band energies, 4 runs (8 atoms, 48 k-points): from 10 s (bands at 10 k-points) to 43 s (bands at 113 k-points) on 16 vCPUs (Intel Xeon), summing to 1.9 min.", "Gaussian-process model of a hybrid's correction to the bands, 3 runs: 1 to 2 s each on 4 vCPUs (Intel Xeon), summing to 4 s.", "HSE06+SOC single point with band energies, 2 runs (8 atoms, 16 k-points, light settings): 2.0 min (bands at 18 k-points) and 2.1 min (bands at 22 k-points) on 16 vCPUs (Intel Xeon).", "BoltzTraP2, band interpolation and Boltzmann transport (8 atoms, 9 bands, 284 irreducible k-points): 6 s on 4 vCPUs (Intel Xeon).", "BoltzTraP2, band interpolation and search for valleys (8 atoms, 9 bands, 284 irreducible k-points): 3 s on 4 vCPUs (Intel Xeon).", "Together these used 1.7 vCPU-hours."]}}